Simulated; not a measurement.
{"formula": "Au5Bi6", "space_group": "C2/m", "property": "optical response and colour of a metal", "method": {"name": "r²SCAN+rVV10", "program": "dft", "known_error": "In our tests on 21 metals, its reflectance near 633 nm missed the measured one by 4 percentage points in the median, but by 19 to 28 in copper, TiN and AuAl₂, and in an earlier test by 38 in VN."}, "notes": ["The spectrum is that of independent particles, without local fields or spin–orbit coupling. The free electrons' damping isn't calculated, but taken as 0.1 eV. The transitions between bands are smeared by 0.1 eV, and their lifetimes, which would smooth peaks and dips, are left out.", "A reflectance is a flat surface's at normal incidence, and the colour is that of its mirror reflection in daylight. They and ε are means over polarisations. The film is free-standing and has that mean ε, and the sunlight is AM1.5G. The sphere is far smaller than the wavelength, and a value for a range is a mean over photon energy.", "r²SCAN+rVV10 puts the filled d bands of Au too high, so any transitions from them begin too low, in a true metal by some tenths of an eV.", "The lowest plasmon is taken as the first energy at which ε₁ rises through zero with an ε₂ under 2, or under 5 if that zero is sharp. The strongest peak of energy loss can lie far higher. Over 8 eV ε₁ often grazes zero, so the plasmon can be many eV wide, and another zero could have counted. Its energy hasn't been tested against measurement."], "structure": {"cell": {"a": 6.572, "b": 10.587, "c": 8.27, "beta": 106.09}, "sites": [["Au", "2a", 0, 0, 0], ["Au", "4g", 0, 0.2751, 0], ["Au", "4h", 0, 0.1315, 0.5], ["Bi", "4i", 0.2942, 0, 0.8008], ["Bi", "8j", 0.2131, 0.3416, 0.7114]], "relaxed_in": "r²SCAN+rVV10", "starting_structure": "a calculated one from the Alexandria database"}, "values": {"unscreened_plasma_energy_of_free_electrons_eV": 5.25, "least_unscreened_plasma_energy_over_polarisations_eV": 4.68, "polarisation_of_plasmon_and_onset": "in the direction in which the crystal conducts best", "lowest_plasmon_eV": 10.41, "interband_onset_eV": null, "reflectance_percent": {"450 nm": 72, "550 nm": 72, "633 nm": 74, "650 nm": 74}, "permittivity_at_633_nm": {"ε1": -20, "ε2": 25}, "interband_ε2": {"0.5 eV": 153, "0.75 eV": 103, "1 eV": 63, "1.25 eV": 45, "1.5 eV": 39, "2 eV": 24, "3 eV": 12, "5 eV": 5.1}, "plasmonic_quality_−ε1/ε2_at_633_nm": 0.8, "colour_CIELAB": {"L*": 88, "a*": 1, "b*": 1, "C*": 1}, "sunlight_absorbed_by_an_opaque_piece_percent": 24, "daylight_through_a_10_nm_film_percent": 17, "width_of_hyperbolic_range_eV": 0.0, "absorption_of_a_small_sphere_in_water_um2_per_um3": {"400 to 700 nm": 10, "700 to 1350 nm": 2.6}, "mean_interband_ε2_from_800_to_2500_nm": 74}, "ground_state": {"method": "r²SCAN+rVV10", "program": "dft", "energy_above_hull_meV_per_atom": 50, "magnetic_order": "none"}, "notes_on_the_results": {"notes": ["The free electrons' plasma energy is 5.25 eV (5.6 along b, 5.5 at 13° from a and 4.7 at 29° from c). The plasmon is given for light polarised in the direction in which the crystal conducts best. With the transitions between bands, the lowest plasmon lies at 10.41 eV, where that polarisation's ε₁ rises through zero and ε₂, with the free electrons' part, is 1.1.", "For light polarised in the direction in which the crystal conducts best, the ε₂ of the transitions between bands is already over 1 at 0.3 eV, the lowest energy that is looked at, so no onset is given. A clear window, in which it stays under 1 just above the plasmon, is looked for only where the plasmon lies under 5 eV.", "At 633 nm, by axis, ε is −26 + 22i at 15° from a, −23 + 26i along b and −11 + 27i at 31° from c. Depending on the polarisation, the reflectance runs from 67 to 79%, a contrast of 13 points by the unrounded values.", "The absorption of a small sphere of it in water has no strong, clear peak between 0.5 and 5 eV, but rises to 107 μm² per μm³ by 5 eV. The sphere's plasmon needs ε₁ near −3.5 and a small ε₂."]}, "run_times": {"this_property": ["r²SCAN+rVV10 single point with independent-particle optics (11 atoms, 245 k-points, 171 bands, k·p interpolation between the k-points): 1.7 min on 16 vCPUs (Intel Xeon)."]}}